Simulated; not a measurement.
{"formula": "AgTeO4", "space_group": "C2/c", "property": "relaxed structure and formation energy", "method": {"name": "r²SCAN", "program": "our DFT code", "known_error": "On oxides and halides in our tests, it missed measured formation enthalpies by 0.07 eV per atom and volumes by 1% on average. Its competing phases and elements may have used any of our builds. Put on one zero, their energies agreed within 0.13 meV per atom in nine of ten, but about one magnetic run in fifty ended in another state."}, "notes": ["The values with spin–orbit coupling rest on a further run, with no atom moved and the spins started along c. All the others leave it out. In our tests on six compounds, our DFT code and VASP differed by 0.01 eV per atom on average in the coupling's effect on the formation energy.", "The hull is built from a list of measured and predicted phases of these elements, in the same method. Most of those were relaxed by a learned potential and then loosely by DFT, which in a few left the potential's cell as it was.", "In our tests the cohesive energies of 22 transition metals missed by 0.4 eV per atom on average, and a compound carries its elements' errors in proportion.", "A label such as O1 counts that element's sites, in the structure's order.", "The formation energy is relative to fcc Ag, trigonal Te and O₂ molecules.", "Its gap is called direct or indirect in the zone of the magnetic cell, which is twice as large as the crystal's primitive cell and folds its bands.", "r²SCAN can choose the wrong magnetic order, or give one to a crystal that really has none."], "caution": "Some of these results are doubtful; see the notes after them.", "values": {"formation_energy_eV_per_atom": -0.64, "energy_above_hull_meV_per_atom": 84, "cohesive_energy_eV_per_atom": 3.39, "band_gap_eV": 0.43, "gap_is_direct": false, "least_direct_gap_eV": 0.45, "density_g_per_cm3": 6.38, "volume_Å3_per_atom": 12.99, "magnetic_order": "antiferromagnetic", "kind_of_order_is_decided_in_this_method": true, "net_moment_μB_per_formula_unit": 0.0, "formation_energy_with_spin_orbit_eV_per_atom": -0.629, "band_gap_with_spin_orbit_eV": 0.42, "dimensions_of_bonding": 3, "is_polar": false, "nearest_neighbours_Å": {"Te–O": 1.87, "Ag–O": 2.06}, "neighbours": {"Ag": "6 O (2 at 2.06, 2 at 2.44 and 2 at 2.62 Å, the nearest two 162° apart) [2 more O at 3.08 Å]", "Te": "6 O (2 at 1.87, 2 at 1.96 and 2 at 2.02 Å) [TeO₆ octahedron, angles 79 to 103°]", "O1": "1 Te at 1.87 Å and 2 Ag at 2.06 and 2.44 Å", "O2": "2 Te at 1.96 and 2.02 Å (101° apart) and 1 Ag at 2.62 Å"}, "shortest_distances_of_other_pairs_Å": {"Ag–Ag": 3.39}, "lowest_mixture_of_other_formulas": [{"formula": "Ag2Te2O7", "space_group": "Imma", "share_of_atoms": 0.917, "formation_energy_eV_per_atom": -0.772, "structure_is_from": "the Materials Project"}, {"formula": "O2", "space_group": "C2/m", "share_of_atoms": 0.083, "formation_energy_eV_per_atom": -0.028, "structure_is_from": "the Materials Project"}], "energy_above_that_mixture_meV_per_atom": 70}, "structure": {"cell": {"a": 6.702, "b": 11.4, "c": 4.952, "beta": 124.52}, "sites": [["Ag", "4e", 0, 0.1674, 0.25], ["Te", "4e", 0, 0.5796, 0.25], ["O", "8f", 0.18, 0.3049, 0.7088], ["O", "8f", 0.2029, 0.4555, 0.2202]], "relaxed_in": "r²SCAN", "before_relaxation": {"source": "a calculated one from the Alexandria database", "space_group": "C2/c", "cell": {"a": 6.733, "b": 11.451, "c": 5.043, "beta": 119.31}, "sites": [["Ag", "4e", 0, 0.1771, 0.25], ["Te", "4e", 0, 0.5778, 0.25], ["O", "8f", 0.1744, 0.3012, 0.6967], ["O", "8f", 0.1935, 0.4551, 0.1909]]}}, "notes_on_the_results": {"notes": ["DFT reaches this structure both by itself and after a learned potential has taken the relaxation's first steps. No distortion of lower symmetry was looked for, except any that an order of spins or orbitals brings, so the crystal may be unstable against one.", "Through its 6 O, Ag shares edges with 2 Ag, and corners with 8 Te. Through its 6 O, Te shares edges with 2 Te, and corners with 8 Ag.", "The crystal lies 84 meV per atom above another structure of this formula, one built by analogy with a form of AgNpO₄, in space group P2_1/c. That structure has a formation energy of −0.724 eV per atom and 11.9 Å³ per atom, and is listed with 12 atoms in its primitive cell. On its own mesh of k-points, that structure's gap is 0.2 eV in r²SCAN (a full calculation may find another magnetic order, and a gap that differs by about 1 eV).", "Spin–orbit coupling changes the gap by at most a third, and on average narrows the direct gaps by under a third of the least one, so the bands are taken not to be inverted by it.", "Without a U, the gap in r²SCAN of a compound with moments on an open d shell can be several times too narrow."]}, "run_times": {"relaxation_and_ground_state": ["The learned potential PET-MAD, first guess at the structure, which DFT may not use (12 atoms): 12 s on 4 vCPUs (Intel Xeon).", "Our DFT code, r²SCAN single point, 10 runs (12 atoms): from 12 s (128 k-points, light settings) to 65 s (128 k-points, spin-polarised, light settings) on 4 vCPUs (Intel Xeon), summing to 4.3 min.", "Our DFT code, r²SCAN single point, 14 runs (spin-polarised): from 8 s (24 atoms, 60 k-points, light settings) to 24 s (12 atoms, 540 k-points) on 16 vCPUs, summing to 3.5 min.", "Our DFT code, r²SCAN relaxation, 6 runs (spin-polarised): from 8 s (12 atoms, 90 k-points, 2 steps) to 42 s (24 atoms, 72 k-points, 7 steps) on 16 vCPUs, summing to 2.7 min.", "Our DFT code, r²SCAN single point with band energies, 4 runs (24 atoms, spin-polarised): from 19 s (48 k-points, bands at 15 k-points) to 1.9 min (144 k-points, bands at 271 k-points) on 16 vCPUs (Intel Xeon), summing to 4.2 min.", "Our DFT code, r²SCAN+SOC single point with band energies, 2 runs (24 atoms, 48 k-points): 74 s (with a search for the band edges over many further k-points) and 85 s (bands at 15 k-points) on 16 vCPUs (Intel Xeon).", "Together these used 3.8 vCPU-hours."]}}